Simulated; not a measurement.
{"material": "amorphous Al₀.₇Ti₀.₃O₁.₆₅ on monolayer WSe₂", "family": "amorphous insulators on monolayer channels", "design": {"channel": "WSe2", "host": "Al", "guest": "Ti", "share": 0.3, "nitrogen": 0}, "what": "one periodic stack of amorphous Al₀.₇Ti₀.₃O₁.₆₅ and monolayer WSe₂, with two interfaces", "formula": "Al36Ti16W12H8O90Se24", "method": "A stack is periodic, with one perfect trigonal prismatic sheet of 12 formula units between the two faces of a film of the insulator. The film was melted and quenched alone by the learned potential PET-MAD, with every mass set to 25 u, and four hydrogens on each face, which extra anions balance (two H₂O in an oxide). Restraints kept it within 21 Å, the anions apart, and each hydrogen on an anion near its face. That potential, with D3's dispersion, laid the sheet on the film and set the stack's height. Then r²SCAN+rVV10 relaxed its atoms for up to about eight steps at Γ, and r²SCAN at one other k-point lined up the sheet and the film's middle by the potentials at their atoms. The insulator's edges are medians over 6 cells of the glass alone, which PET-MAD quenched and r²SCAN relaxed. They are from PBE0 with 1/ε∞ of exact exchange, in one snapshot of PET-MAD's zero-point and 300 K vibrations. The sheet is cut from the 2H crystal, as r²SCAN+rVV10 relaxes that. Its edges are the free sheet's in HSE06, each moved as spin–orbit coupling moves r²SCAN's. The code is our DFT code, but for the crystal, the spin–orbit shifts and the glass's ε∞, which are VASP's.", "check_against_measurements": {"summary": "This method failed its check, against 20 barriers for holes by photoemission on MoS₂ and WS₂ of one or more layers. A change of insulator was 1.31 eV off (root mean square), where 0.5 was allowed and predicting no change gives 1.28. The values were 1.0 eV off, and the worst, one each of TiO₂ and ZnO, 2.5 eV. Three changes of channel on silica were 0.95 eV off, against 0.57. Six conduction edges by internal photoemission were from 0.4 eV too low to 1.4 eV too high. These figures are from before hydrogen was tethered to the anions in the melt. The channel's gap, which the barrier for electrons subtracts, is unchecked, as are the density, the permittivity and the bonds.", "properties": {}}, "caveats": ["The barriers rest on the dipoles of the film's faces, which the potential and the assumed amount of hydrogen set, and the standard errors leave that out. The potential feels no long-range field, and nothing keeps a film unpolarised. So a stack's barriers are for the film's middle, between faces whose own can differ by 2 eV. An insulator that is grown on a sheet may meet it quite differently, and its screening of the sheet's gap isn't included.", "A stack has a gap if r²SCAN gives it over 0.3 eV at its one k-point. The others are averaged in, and the mean is unsound if they are the majority.", "By our own rule, a cell is partly crystallised if its cations' strongest Bragg peak is over half a perfect crystal's. Glassy ones have 0.15 to 0.4 of it, and some lie between.", "The hybrid's gaps of these glasses can miss those of real films by about 2 eV either way. Silica's is 9.9 eV against a measured 8.9 (Afanas'ev and Stesmans, 2000).", "The quick quench leaves defects in some films, such as molecules of water, or silicon with under four anions."], "this_stack": {"electron_barrier_ev": 0.593, "hole_barrier_ev": 3.706, "r2scan_gap_at_one_k_point_ev": 1.468}, "mean_of_all_stacks": {"electron_barrier_ev": 0.297, "hole_barrier_ev": 3.999, "percent_with_a_gap": 87.5}, "partly_crystallised": false, "strongest_bragg_peak_of_the_cations": 0.288, "closest_pair_across_without_hydrogen": {"atoms": "Se–O", "angstrom": 2.93}, "hydrogens_on_no_anion": 0, "oxygens_with_two_or_more_hydrogens": 0, "quench_ps": 14.4, "structure_from_learned_potential": {"lattice_angstrom": [[11.424, 0.0, 0.0], [-5.712, 9.894, 0.0], [0.0, 0.0, 25.182]], "sites_fractional": [["W", 0.1815, 0.6718, 0.0772], ["Se", 0.8491, 0.3387, 0.0102], ["Se", 0.8482, 0.3368, 0.1418], ["W", 0.3486, 0.0044, 0.0755], ["Se", 0.0143, 0.6705, 0.0112], ["Se", 0.0143, 0.6714, 0.1431], ["W", 0.1835, 0.1716, 0.0748], ["Se", 0.848, 0.8371, 0.01], ["Se", 0.8485, 0.8389, 0.1423], ["W", 0.3498, 0.5058, 0.0769], ["Se", 0.0151, 0.1717, 0.0097], ["Se", 0.0183, 0.1706, 0.1402], ["W", 0.5146, 0.8374, 0.076], ["Se", 0.1827, 0.5062, 0.0117], ["Se", 0.1816, 0.504, 0.1429], ["W", 0.5163, 0.3383, 0.0761], ["Se", 0.1811, 0.0031, 0.0093], ["Se", 0.182, 0.0052, 0.1412], ["W", 0.6817, 0.6709, 0.0765], ["Se", 0.3511, 0.3407, 0.0102], ["Se", 0.3483, 0.3368, 0.142], ["W", 0.8485, 0.0043, 0.0757], ["Se", 0.5153, 0.6709, 0.0103], ["Se", 0.5156, 0.6724, 0.1427], ["W", 0.6814, 0.1708, 0.0756], ["Se", 0.3474, 0.8364, 0.0101], ["Se", 0.3493, 0.8394, 0.1424], ["W", 0.848, 0.5049, 0.0767], ["Se", 0.5154, 0.1717, 0.0096], ["Se", 0.5154, 0.1704, 0.1416], ["W", 0.0142, 0.837, 0.0763], ["Se", 0.6824, 0.5049, 0.01], ["Se", 0.6815, 0.5044, 0.1427], ["W", 0.0158, 0.3379, 0.0761], ["Se", 0.6813, 0.0038, 0.0097], ["Se", 0.6819, 0.0046, 0.1414], ["Al", 0.5239, 0.7651, 0.5339], ["O", 0.4747, 0.3163, 0.5652], ["Al", 0.3099, 0.2409, 0.4017], ["Ti", 0.6368, 0.9921, 0.3478], ["Al", 0.722, 0.2682, 0.5697], ["Ti", 0.5219, 0.9558, 0.4529], ["O", 0.927, 0.6601, 0.6311], ["O", 0.0751, 0.7229, 0.3917], ["O", 0.9352, 0.2789, 0.4336], ["O", 0.3983, 0.7379, 0.488], ["Ti", 0.078, 0.943, 0.7724], ["Al", 0.0313, 0.7345, 0.466], ["O", 0.7684, 0.6286, 0.5574], ["Al", 0.0988, 0.1805, 0.8434], ["O", 0.6434, 0.5622, 0.7508], ["O", 0.2205, 0.7658, 0.6066], ["O", 0.9509, 0.3262, 0.7382], ["O", 0.9109, 0.8463, 0.7398], ["O", 0.9877, 0.1198, 0.4804], ["O", 0.03, 0.8014, 0.5375], ["O", 0.7424, 0.3755, 0.6268], ["Al", 0.3439, 0.8889, 0.3397], ["O", 0.4418, 0.565, 0.8149], ["O", 0.3569, 0.1468, 0.2598], ["Ti", 0.0771, 0.6408, 0.6654], ["O", 0.5888, 0.4732, 0.4604], ["Ti", 0.3107, 0.0323, 0.4586], ["O", 0.1373, 0.8289, 0.7955], ["O", 0.4675, 0.203, 0.6721], ["O", 0.2334, 0.7696, 0.7031], ["O", 0.3612, 0.9286, 0.4114], ["O", 0.4338, 0.3299, 0.3524], ["Al", 0.1781, 0.2333, 0.6185], ["Al", 0.1899, 0.8258, 0.5492], ["O", 0.9314, 0.9086, 0.6333], ["O", 0.973, 0.5703, 0.721], ["Al", 0.2271, 0.6048, 0.4829], ["Ti", 0.5826, 0.3137, 0.4688], ["Ti", 0.2439, 0.6331, 0.877], ["O", 0.6918, 0.3421, 0.4077], ["O", 0.2393, 0.0739, 0.3852], ["Al", 0.8798, 0.4214, 0.7579], ["O", 0.0349, 0.1791, 0.5787], ["O", 0.6761, 0.7674, 0.7076], ["O", 0.5999, 0.5264, 0.6384], ["O", 0.8589, 0.9971, 0.4053], ["Al", 0.7588, 0.7303, 0.7736], ["Al", 0.5527, 0.5985, 0.6935], ["O", 0.1714, 0.5486, 0.6555], ["O", 0.8841, 0.1437, 0.2342], ["O", 0.7061, 0.3567, 0.518], ["O", 0.7618, 0.9901, 0.6313], ["O", 0.8813, 0.0497, 0.7312], ["Al", 0.913, 0.7832, 0.5838], ["Al", 0.2725, 0.4696, 0.6641], ["O", 0.9537, 0.8617, 0.3536], ["O", 0.9167, 0.4754, 0.3712], ["O", 0.8563, 0.6214, 0.456], ["O", 0.4966, 0.8473, 0.5881], ["O", 0.185, 0.2984, 0.7902], ["O", 0.5067, 0.094, 0.4803], ["Al", 0.1166, 0.8969, 0.3762], ["O", 0.3023, 0.0002, 0.5369], ["O", 0.2183, 0.5759, 0.4145], ["O", 0.1881, 0.2442, 0.902], ["Al", 0.8016, 0.5274, 0.3958], ["O", 0.1929, 0.2956, 0.4065], ["O", 0.2799, 0.7171, 0.3347], ["O", 0.8599, 0.6866, 0.8238], ["O", 0.4358, 0.301, 0.7742], ["O", 0.4145, 0.5529, 0.354], ["O", 0.1382, 0.4452, 0.5147], ["O", 0.4897, 0.8979, 0.6818], ["Ti", 0.0254, 0.2289, 0.7423], ["O", 0.8551, 0.8961, 0.5411], ["O", 0.4095, 0.0217, 0.7579], ["O", 0.1991, 0.0695, 0.7299], ["O", 0.7044, 0.354, 0.741], ["Al", 0.8986, 0.0179, 0.5923], ["Al", 0.6125, 0.004, 0.6322], ["O", 0.1109, 0.464, 0.3209], ["Ti", 0.7965, 0.8294, 0.3704], ["O", 0.7564, 0.9329, 0.3153], ["O", 0.1537, 0.7037, 0.4972], ["Al", 0.3603, 0.4139, 0.7802], ["O", 0.4285, 0.6364, 0.6503], ["O", 0.659, 0.0799, 0.4133], ["Ti", 0.0248, 0.6554, 0.8327], ["Al", 0.4798, 0.4767, 0.5826], ["Al", 0.8268, 0.9073, 0.6872], ["O", 0.4218, 0.7456, 0.8802], ["O", 0.7847, 0.1789, 0.3332], ["Al", 0.7114, 0.6245, 0.4909], ["O", 0.3089, 0.401, 0.605], ["O", 0.3819, 0.2208, 0.4602], ["Al", 0.5127, 0.7392, 0.8226], ["O", 0.7462, 0.7716, 0.4481], ["Al", 0.1044, 0.59, 0.365], ["O", 0.6994, 0.829, 0.8122], ["O", 0.6636, 0.438, 0.8471], ["Al", 0.8793, 0.1147, 0.3007], ["O", 0.6689, 0.0555, 0.7945], ["O", 0.6641, 0.1241, 0.6903], ["Al", 0.006, 0.1759, 0.4109], ["Ti", 0.4015, 0.1519, 0.5938], ["O", 0.3835, 0.4693, 0.7144], ["O", 0.1939, 0.6507, 0.8079], ["O", 0.185, 0.4627, 0.8938], ["Ti", 0.3658, 0.7553, 0.6432], ["Ti", 0.8136, 0.9449, 0.4782], ["Al", 0.3836, 0.2992, 0.283], ["Ti", 0.1882, 0.3709, 0.3347], ["Al", 0.7915, 0.0147, 0.7974], ["O", 0.5779, 0.1221, 0.5941], ["O", 0.8512, 0.2406, 0.5501], ["Ti", 0.2929, 0.8209, 0.7689], ["O", 0.6478, 0.922, 0.4989], ["Al", 0.8191, 0.2928, 0.3896], ["O", 0.1052, 0.6741, 0.8957], ["O", 0.1225, 0.9109, 0.4507], ["Al", 0.5389, 0.5089, 0.3447], ["Ti", 0.9987, 0.2763, 0.5141], ["Al", 0.6438, 0.2614, 0.6794], ["O", 0.541, 0.6199, 0.5385], ["O", 0.4509, 0.8185, 0.7768], ["O", 0.7113, 0.6065, 0.3618], ["O", 0.2106, 0.9085, 0.3138], ["O", 0.0248, 0.1883, 0.3387], ["O", 0.9422, 0.1512, 0.8219], ["O", 0.9154, 0.4788, 0.8232], ["Al", 0.3746, 0.6718, 0.3777], ["Al", 0.5573, 0.0038, 0.7428], ["Al", 0.6129, 0.411, 0.7811], ["O", 0.2537, 0.3344, 0.2766], ["O", 0.1358, 0.286, 0.6796], ["O", 0.5028, 0.9844, 0.3108], ["O", 0.5373, 0.4623, 0.2733], ["Al", 0.3741, 0.1495, 0.7335], ["O", 0.2436, 0.1251, 0.6157], ["O", 0.0807, 0.0219, 0.8325], ["O", 0.5285, 0.8296, 0.3891], ["Al", 0.7552, 0.5356, 0.6162], ["H", 0.3187, 0.1152, 0.2251], ["H", 0.5566, 0.5191, 0.2426], ["H", 0.906, 0.2345, 0.2258], ["H", 0.2486, 0.9971, 0.2961], ["H", 0.788, 0.6015, 0.8407], ["H", 0.7231, 0.4053, 0.8579], ["H", 0.2141, 0.3967, 0.9022], ["H", 0.2295, 0.1961, 0.9166]]}, "structure_after_r2scan": {"lattice_angstrom": [[11.424, 0.0, 0.0], [-5.712, 9.894, 0.0], [0.0, 0.0, 25.182]], "sites_fractional": [["W", 0.2474, 0.7416, 0.0723], ["Se", 0.9136, 0.4072, 0.005], ["Se", 0.9138, 0.4052, 0.1382], ["W", 0.414, 0.073, 0.0715], ["Se", 0.0797, 0.7413, 0.0068], ["Se", 0.08, 0.7401, 0.1388], ["W", 0.2488, 0.241, 0.0708], ["Se", 0.9139, 0.9065, 0.0054], ["Se", 0.9125, 0.9073, 0.1386], ["W", 0.4142, 0.5733, 0.0713], ["Se", 0.0788, 0.2396, 0.0058], ["Se", 0.0828, 0.241, 0.1362], ["W", 0.5795, 0.9062, 0.071], ["Se", 0.2477, 0.5761, 0.0058], ["Se", 0.2474, 0.5734, 0.1379], ["W", 0.5804, 0.4066, 0.0714], ["Se", 0.2463, 0.0718, 0.0054], ["Se", 0.2478, 0.0746, 0.1378], ["W", 0.7475, 0.7401, 0.0717], ["Se", 0.4147, 0.4074, 0.0044], ["Se", 0.4141, 0.4068, 0.1378], ["W", 0.9124, 0.0724, 0.0717], ["Se", 0.5811, 0.7397, 0.005], ["Se", 0.58, 0.7399, 0.1377], ["W", 0.7472, 0.2394, 0.0714], ["Se", 0.4128, 0.9064, 0.0049], ["Se", 0.4147, 0.9074, 0.1383], ["W", 0.9137, 0.5727, 0.0722], ["Se", 0.5805, 0.2397, 0.0051], ["Se", 0.5808, 0.24, 0.1377], ["W", 0.0794, 0.9069, 0.0726], ["Se", 0.7482, 0.5735, 0.0054], ["Se", 0.7464, 0.5728, 0.1381], ["W", 0.0804, 0.4078, 0.0712], ["Se", 0.7466, 0.0728, 0.0047], ["Se", 0.7451, 0.0717, 0.1375], ["Al", 0.4851, 0.7297, 0.5257], ["O", 0.4474, 0.3017, 0.5715], ["Al", 0.2909, 0.2275, 0.4103], ["Ti", 0.6392, 0.9802, 0.3438], ["Al", 0.6845, 0.2607, 0.5648], ["Ti", 0.5301, 0.9629, 0.4479], ["O", 0.8987, 0.6464, 0.6324], ["O", 0.038, 0.693, 0.3787], ["O", 0.9163, 0.2638, 0.4348], ["O", 0.3715, 0.6787, 0.4706], ["Ti", 0.0559, 0.9159, 0.7767], ["Al", 0.0179, 0.7183, 0.4766], ["O", 0.75, 0.6152, 0.5544], ["Al", 0.0771, 0.1584, 0.843], ["O", 0.6168, 0.5437, 0.7539], ["O", 0.1864, 0.7594, 0.6146], ["O", 0.9204, 0.3008, 0.7374], ["O", 0.8856, 0.8114, 0.7448], ["O", 0.9592, 0.0988, 0.483], ["O", 0.0207, 0.7893, 0.5408], ["O", 0.7103, 0.3616, 0.6246], ["Al", 0.3496, 0.8751, 0.3418], ["O", 0.4128, 0.5419, 0.8155], ["O", 0.3767, 0.1498, 0.2736], ["Ti", 0.0518, 0.6223, 0.6665], ["O", 0.5791, 0.4756, 0.4449], ["Ti", 0.3054, 0.0223, 0.4602], ["O", 0.1182, 0.806, 0.8009], ["O", 0.4388, 0.1834, 0.6733], ["O", 0.2089, 0.7402, 0.7073], ["O", 0.3621, 0.9224, 0.4123], ["O", 0.4309, 0.3157, 0.3687], ["Al", 0.146, 0.2158, 0.6178], ["Al", 0.1835, 0.8123, 0.5521], ["O", 0.9012, 0.8913, 0.6347], ["O", 0.9476, 0.5513, 0.7229], ["Al", 0.192, 0.565, 0.4801], ["Ti", 0.5697, 0.3028, 0.4574], ["Ti", 0.2218, 0.606, 0.8797], ["O", 0.6845, 0.3278, 0.4042], ["O", 0.2292, 0.061, 0.3927], ["Al", 0.8543, 0.3999, 0.7583], ["O", 0.9987, 0.1623, 0.5806], ["O", 0.6517, 0.7508, 0.7065], ["O", 0.5753, 0.5146, 0.6391], ["O", 0.8383, 0.9822, 0.4062], ["Al", 0.7366, 0.7014, 0.782], ["Al", 0.5272, 0.583, 0.6955], ["O", 0.1418, 0.5284, 0.6526], ["O", 0.9218, 0.1402, 0.2335], ["O", 0.6699, 0.3584, 0.515], ["O", 0.7185, 0.9777, 0.6158], ["O", 0.8576, 0.0234, 0.7297], ["Al", 0.8935, 0.7705, 0.5835], ["Al", 0.2453, 0.4519, 0.6655], ["O", 0.9623, 0.8742, 0.3532], ["O", 0.9115, 0.452, 0.3641], ["O", 0.8558, 0.5995, 0.4561], ["O", 0.4214, 0.7945, 0.5744], ["O", 0.1574, 0.2749, 0.7888], ["O", 0.5061, 0.0997, 0.4754], ["Al", 0.1136, 0.8828, 0.376], ["O", 0.292, 0.9845, 0.5362], ["O", 0.1763, 0.5271, 0.4124], ["O", 0.1959, 0.2319, 0.8929], ["Al", 0.8554, 0.5646, 0.3859], ["O", 0.1735, 0.2782, 0.4158], ["O", 0.2798, 0.7038, 0.3471], ["O", 0.8363, 0.6587, 0.8295], ["O", 0.4087, 0.2784, 0.7743], ["O", 0.4198, 0.5465, 0.3727], ["O", 0.1086, 0.4202, 0.5186], ["O", 0.4653, 0.8867, 0.6737], ["Ti", 0.9985, 0.2062, 0.7422], ["O", 0.8422, 0.8798, 0.5415], ["O", 0.3849, 0.9974, 0.7574], ["O", 0.1716, 0.042, 0.7324], ["O", 0.6798, 0.3394, 0.741], ["Al", 0.8656, 0.9978, 0.5928], ["Al", 0.5934, 0.0099, 0.6316], ["O", 0.118, 0.459, 0.3123], ["Ti", 0.7985, 0.8216, 0.3675], ["O", 0.7595, 0.9247, 0.3123], ["O", 0.1444, 0.6835, 0.501], ["Al", 0.3332, 0.3912, 0.7806], ["O", 0.4018, 0.6201, 0.653], ["O", 0.6624, 0.0828, 0.4091], ["Ti", 0.0023, 0.6262, 0.8353], ["Al", 0.4496, 0.4598, 0.5854], ["Al", 0.8152, 0.8724, 0.6947], ["O", 0.3977, 0.7283, 0.8781], ["O", 0.7796, 0.1651, 0.3282], ["Al", 0.7094, 0.6014, 0.4851], ["O", 0.2782, 0.3833, 0.6061], ["O", 0.3676, 0.2094, 0.4677], ["Al", 0.4869, 0.7166, 0.8216], ["O", 0.7469, 0.7572, 0.4489], ["Al", 0.0976, 0.5689, 0.3588], ["O", 0.6755, 0.8051, 0.8138], ["O", 0.6321, 0.4111, 0.8484], ["Al", 0.8858, 0.1094, 0.2988], ["O", 0.6447, 0.0303, 0.7907], ["O", 0.6391, 0.1143, 0.69], ["Al", 0.9884, 0.1615, 0.414], ["Ti", 0.3726, 0.137, 0.5963], ["O", 0.3575, 0.4492, 0.715], ["O", 0.1713, 0.6233, 0.81], ["O", 0.161, 0.4344, 0.8952], ["Ti", 0.3388, 0.7358, 0.6393], ["Ti", 0.793, 0.9228, 0.4786], ["Al", 0.4006, 0.3006, 0.2982], ["Ti", 0.1848, 0.3683, 0.3425], ["Al", 0.7664, 0.9897, 0.7965], ["O", 0.547, 0.1107, 0.5911], ["O", 0.815, 0.2356, 0.5444], ["Ti", 0.2699, 0.7943, 0.7718], ["O", 0.6175, 0.8922, 0.4962], ["Al", 0.8062, 0.2769, 0.386], ["O", 0.0797, 0.6421, 0.8979], ["O", 0.1197, 0.8768, 0.4487], ["Al", 0.5466, 0.4993, 0.3724], ["Ti", 0.9637, 0.2558, 0.5144], ["Al", 0.6178, 0.2517, 0.6793], ["O", 0.5044, 0.5922, 0.5398], ["O", 0.431, 0.7953, 0.7724], ["O", 0.7358, 0.6225, 0.363], ["O", 0.2208, 0.9043, 0.3178], ["O", 0.018, 0.1856, 0.3436], ["O", 0.9179, 0.1245, 0.8211], ["O", 0.892, 0.4504, 0.8241], ["Al", 0.3697, 0.6586, 0.3962], ["Al", 0.5313, 0.9806, 0.7397], ["Al", 0.5854, 0.39, 0.7823], ["O", 0.2637, 0.3258, 0.292], ["O", 0.1085, 0.2668, 0.6803], ["O", 0.5013, 0.9651, 0.3074], ["O", 0.5511, 0.4598, 0.2959], ["Al", 0.3472, 0.1249, 0.735], ["O", 0.2091, 0.1048, 0.6142], ["O", 0.0511, 0.9948, 0.835], ["O", 0.5291, 0.8323, 0.3909], ["Al", 0.7288, 0.5246, 0.6156], ["H", 0.4032, 0.1352, 0.2392], ["H", 0.5946, 0.5238, 0.2679], ["H", 0.9829, 0.234, 0.226], ["H", 0.2635, 0.9957, 0.3012], ["H", 0.7677, 0.5743, 0.8474], ["H", 0.6728, 0.3624, 0.8632], ["H", 0.1966, 0.3728, 0.9027], ["H", 0.2161, 0.1791, 0.917]]}, "definitions": "The barrier for holes is the channel's valence edge less the insulator's, and that for electrons is the insulator's conduction edge less the channel's. By our own rule, the glass's valence edge passes over one filled level for every 20 anions, which in oxides usually puts it 0.2 to 0.7 eV under the highest, and with nitrogen can put it further. Its conduction edge passes over up to as many empty levels that are spread over fewer than ten atoms.", "run_times": ["r²SCAN and HSE06 on the channel in our DFT code, 2 runs (3 to 12 atoms): 24 to 45 s each on 16 vCPUs (AMD EPYC, Intel Xeon).", "melt, quench and vibrations of the glass with PET-MAD, 6 runs (114 atoms): 2,612 to 3,048 s each on 4 vCPUs (AMD EPYC).", "r²SCAN relaxation of the glass in our DFT code, 6 runs (114 atoms): 104 to 600 s each on 16 vCPUs (AMD EPYC, Intel Xeon).", "levels of the glass in our DFT code, once with HSE06 and twice with dielectric-dependent PBE0, 6 runs (114 atoms): 201 to 953 s each on 16 vCPUs (AMD EPYC).", "melt and quench of the film with PET-MAD, 16 runs (150 atoms): 995 to 2,243 s each on 4 vCPUs (AMD EPYC, Intel Xeon).", "relaxation of the sheet on the film with PET-MAD and D3, 16 runs (186 atoms): 412 to 1,109 s each on 4 vCPUs (AMD EPYC).", "r²SCAN+rVV10 relaxation of the stack in our DFT code, 16 runs (186 atoms): 77 to 430 s each on 16 vCPUs (AMD EPYC, Intel Xeon)."]}